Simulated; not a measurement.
{"formula": "CsI", "space_group": "Pm-3m", "property": "relaxed structure and ground state", "method": {"name": "PBE", "program": "dft", "in_general": "The crystal is relaxed with density functional theory in a plane-wave PAW code, using PBE, a GGA functional, with spin. DFT starts from a learned potential's guess (PET-MAD or PET-OMat) where that lies near the starting structure, and from the starting structure too where the guess goes far. A few collinear magnetic orders are tried wherever a moment survives, and the relaxation keeps the starting symmetry unless such an order lowers it. All this is at 0 K, for perfectly ordered crystals, without zero-point energy, spin–orbit coupling, a Hubbard U or long-range dispersion forces.", "caveats": ["Spin–orbit coupling, which is left out, may narrow this gap. In our tests on 207 iodides, pooled over methods from PBE and r²SCAN to hybrids and G₀W₀, it took 0.2 eV off the gap in the median, and up to 0.5."]}, "values": {"volume_Å3_per_atom": 50.8, "density_g_per_cm3": 4.25, "formation_energy_eV_per_atom": -1.54, "band_gap_eV": 3.69, "least_direct_gap_eV": 3.78, "magnetic_order": "none"}, "structure": {"cell": {"a": 4.666}, "sites": [["Cs", "1a", 0, 0, 0], ["I", "1b", 0.5, 0.5, 0.5]], "relaxed_in": "PBE", "starting_structure": "a measured one from the Crystallography Open Database", "before_relaxation": {"space_group": "Pm-3m", "cell": {"a": 4.567}, "sites": [["Cs", "1a", 0, 0, 0], ["I", "1b", 0.5, 0.5, 0.5]]}}, "measured": ["Measured at an unlisted temperature: a = 4.567 Å (Wyckoff, Crystal Structures, volume 1, 1963; COD 9008790). The relaxed volume is 6.7% larger."], "notes_on_the_results": {"notes": ["Relaxed CsI: space group Pm-3m, 2 atoms in the primitive cell, 50.80 Å³ per atom, 4.25 g/cm³", "Neighbours: Cs has 8 I at 4.04 Å [CsI₈ cube]. I has 8 Cs at 4.04 Å.", "Formation energy: −1.540 eV per atom, from bcc Cs (space group Im-3m) and solid I₂ (space group Cmce).", "Magnetism: no moments survive from a start with parallel spins.", "Band gap (PBE): 3.69 eV, indirect, from M to Γ. The least direct gap is 3.78 eV, at Γ. Spin–orbit coupling, which is left out, may narrow this gap. In our tests on 207 iodides, pooled over methods from PBE and r²SCAN to hybrids and G₀W₀, it took 0.2 eV off the gap in the median, and up to 0.5."]}, "run_times": {"this_calculation": ["PBE single point (2 atoms, 5×5×5 k-mesh, spin-polarised): 6 s on 4 vCPUs (Intel Xeon).", "PBE relaxation, 2 runs (2 atoms): 3 s (5×5×5 k-mesh, 5 steps) and 9 s (500 k-points, 2 steps) on 4 vCPUs.", "PBE single point with band energies, 2 runs (2 atoms, 5×5×5 k-mesh): 1 s (bands at 6 k-points) and 5 s (bands at 36 k-points) on 4 vCPUs (Intel Xeon).", "Together these used 96 vCPU-seconds."]}}